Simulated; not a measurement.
{"formula": "MoAs2", "space_group": "C2/m", "property": "electron–phonon coupling and superconductivity", "method": {"name": "Harmonic phonons and their coupling to the electrons by linear response in r²SCAN, without spin–orbit coupling, and then the isotropic Eliashberg equations, with an assumed μ* of 0.13, the conventional value (arXiv:cond-mat/9604124), which we take at the phonons' root mean square energy", "program": "dft", "known_error": "In our tests on 39 superconductors it gave 0.3 to 5.5 times the measured transition temperature, and typically 1.3 times, on 20 its λ was typically 1.5 times the value inferred from experiment, and a few metals that hardly superconduct, or don't, got transitions of up to 12 K."}, "notes": ["The mesh of phonons stands for a supercell 13 Å wide. The electrons' smearing of 0.4 eV, with which the phonons were calculated, can hide a weak charge-density wave. For the sums over the Fermi surface, the phonons and their coupling were interpolated onto a much denser mesh.", "Our own script gets the gap at 0 K, which is Δ and not 2Δ, from the isotropic transition by Mitrović's fit, the coherence length from that gap, and the penetration depth from λ and the plasma energy, as means over directions for a crystal without defects."], "caution": "Some of these results are doubtful; see the notes after them.", "structure": {"cell": {"a": 9.066, "b": 3.328, "c": 7.74, "beta": 119.33}, "sites": [["Mo", "4i", 0.1543, 0, 0.2022], ["As", "4i", 0.1457, 0, 0.5316], ["As", "4i", 0.4031, 0, 0.1049]], "relaxed_in": "r²SCAN", "starting_structure": "a measured one from the Crystallography Open Database"}, "values": {"electron_phonon_coupling_lambda": 0.44, "lambda_by_the_element_that_moves": {"Mo": 0.15, "As": 0.29}, "three_lowest_branches_share_of_lambda_percent": 39, "most_strongly_coupled_share_of_the_zone_that_gives_half_of_lambda_percent": 32, "superconducting_temperature_K": 0.67, "superconducting_temperature_at_other_mu_star_K": {"0.10": 1.4, "0.16": 0.26}, "superconducting_temperature_anisotropic_K": 0.89, "superconducting_temperature_by_mcmillans_formula_K": 0.76, "superconducting_temperature_by_allen_and_dynes_formula_K": 0.77, "superconducting_gap_meV": 0.1, "london_penetration_depth_nm": 85, "coherence_length_nm": 580, "sommerfeld_coefficient_with_phonon_enhancement_mJ_per_K2_per_mol_of_formula_units": 3.2, "states_of_both_spins_at_fermi_level_per_eV_per_atom": 0.31, "plasma_energy_eV": 2.8, "root_mean_square_fermi_speed_1e6_m_per_s": 0.4, "coupling_weighted_logarithmic_mean_phonon_energy_meV": 19, "coupling_weighted_root_mean_square_phonon_energy_meV": 22, "lambda_times_mean_square_phonon_energy_meV2": 200, "phonon_energy_below_which_half_of_lambda_lies_meV": 19, "highest_phonon_energy_meV": 38}, "measured": ["Measured: superconducting temperature 0.41 K."], "ground_state": {"method": "r²SCAN", "program": "dft", "energy_above_hull_meV_per_atom": 0, "magnetic_order": "none"}, "notes_on_the_results": {"notes": ["The anisotropic transition temperature is from equations that let the gap vary over the Fermi surface, and follow the density of states away from the Fermi level. At a quarter of that temperature, the middle 90% of the states at the Fermi level have gaps of 0.074 to 0.173 meV, a spread of 83% of their mean. With a transition under 1 K, that spread is unsure, and isn't among the values.", "With an eighth of the points on the mesh for the Fermi surface, λ comes out 1% lower, and the transition within 0.1 K. The full mesh's density of states is within 3% of the converged one. The phonons' own mesh wasn't refined. At q = (0, 0, 0.5), q = (0.5, 0.5, 0) and q = (1, 0, −0.5) in the reciprocal axes of the cell that is given, where a distortion would double the primitive cell, the phonons are merely interpolated, so an instability there could be missed.", "The remaining notes are on the crystal's structure and ground state.", "The crystal's relaxation began in space group C2 with 6 atoms in the primitive cell, and ended within 0.03 Å of the higher symmetry of space group C2/m.", "Learned potentials relaxed some other structures of this formula and put them higher, and DFT didn't calculate them, so one may still be lower."]}, "run_times": {"this_property": ["r²SCAN single point, 2 runs (6 atoms): 11 s (108 k-points) and 18 s (900 k-points) on 4 vCPUs (AMD EPYC).", "r²SCAN relaxation (6 atoms, 400 k-points, 3 steps): 4 s on 16 vCPUs (AMD EPYC).", "r²SCAN DFPT electron–phonon coupling with its ground state, Boltzmann resistivity and Eliashberg equations (6 atoms, 648 k-points, 24-point q-mesh, 12,288-point fine k- and q-mesh): 49 min on 60 vCPUs (AMD EPYC).", "Together these used 49 vCPU-hours."]}}